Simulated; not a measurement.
{"film": "Cu", "face": "Cu(111)", "precursor": "[Cu(Me-amd)]2", "co_reactants": ["O2", "H2"], "abbreviations": {"HMe-amd": "N,N'-dimethylacetamidine, C4H10N2", "Me-amd": "N,N'-dimethylacetamidinate, C4H9N2"}, "about": "A calculated cycle of thermal atomic layer deposition (ALD), in growth on one face of the film itself, so it says nothing of nucleation on another material. Its values are calculated, and use a measurement only where they say so. The precursor and the process may never have been tried, and volatility wasn't calculated. * marks an adsorbed species, (g) a gas and (s) a solid. Formulas show which atoms are joined, and no multiple bonds.", "caveat": "In rev-vdW-DF2's tests of this slab with Cl, CO and an adatom, a finer k-mesh than the energies' moved an energy of adsorption by up to 0.02 eV (1.4%), a wider cell (where the site was the same) by 0.03 eV (2.2%), and more held layers by 0.04 eV (3.0%), where the percentages are of those energies' mean size.", "series": ["Thermal ALD on Cu(111) with O2 and then H2, in which the metal's precursor changes", "Thermal ALD on Cu(111) from [Cu(Me-amd)]2, in which the co-reactant changes", "Thermal ALD from [Cu(Me-amd)]2 and O2 and then H2, in which the film or its face changes"], "conditions": "[Cu(Me-amd)]2 at 10 Pa for 2 s, then O2 at 100 Pa for 10 s, then H2 at 100 Pa for 10 s, each followed by 5 s in vacuum. Single Cu(Me-amd) units are in equilibrium with larger molecules, which are taken to land as such units with no barrier.", "method": {"slab": "The slab was cut from the crystal at rev-vdW-DF2's lattice (a = 3.608 Å), and is 6.2 Å thick, with its lowest 50% of atoms held.", "dft": "Plane-wave PAW DFT in our DFT code. Each adsorbed fragment and each step was calculated alone on a slab about 11 to 14 Å wide. Learned potentials proposed poses and paths, and rev-vdW-DF2 gave the structures and the adsorbates' harmonic vibrations. r²SCAN+rVV10, optB88-vdW and RPBE are single points on those. optB88-vdW is close kin to rev-vdW-DF2, so their agreement shows little. RPBE has no dispersion, and can leave a molecule unbound on those structures, which acts as a false barrier to its landing, so its kinetics means little for bulky precursors.", "network": "The steps were listed by rule: the loss of each ligand, the scissions of small fragments, chosen transfers of H and of ligands, and the ways to volatile products. A step outside that list may be faster. A metal complex or silane that any of our cycles doses is taken only in the pose in which it lands, even where a step makes it on the face. Some have a form that is lower by 0.2 to about 2 eV, so such a step can be far too slow. A larger ligand breaks down only by the one or two routes that a rough search with the learned potential PET-MAD found easiest, and takes H in one order. That choice matters: for one Ru precursor, adding other cycles' carbon fragments cut the growth 7 to 600 times, and the precursor's own deposition thousands of times.", "rates": "Harmonic transition-state theory, on the adsorbates' own modes less a saddle's lowest, with those under 50 cm⁻¹ raised to that, and ideal gases with their full entropy. There's no tunnelling, and equivalent paths count once. Diffusion and a molecule's landing in its adsorbed state are assumed to have no barrier. An atom joins or leaves a solid, with no barrier, as a bare adatom. On a flat face a lone one usually lies well above the solid, so the last ligand may leave more easily at a real step or island. A metal atom can also do so with one of the face's O, as at a kink, and in a further run with one halogen. Either can give etching, which may or may not be real. Where DFT's layers of a compound film's own elements, or of Al or Zn, gather into islands, atoms also pass straight between those and the solids, which can speed etching as well as growth, though a step's values are a lone adatom's. Other atoms first have to leave theirs.", "simulation": "Our own mean-field rate equations, with 15 sites a nm² and nothing fitted to measurements, ran from the clean face for up to 100 cycles. Residues can go on building up for thousands, so even a growth that isn't marked as still changing may later fall, or stop. By-products never return, one with a metal, Si or B but no C or H leaves no faster than its vapour pressure in that functional allows (where it isn't also a reactant, and the calculated solids and 100 Pa of O2 can make it up; RPBE's is often many powers of ten above the others', and can give false etching), and the face keeps its structure. In a cycle, residues stay on top and block the face, and a solid that their chemical potentials favour is only noted. The precursor was also run by itself, on the steps that all its cycles on this face share, and once more with its metal's carbides, nitrides, oxides and phosphides free to grow and one atomic layer of the film within reach. Any carbon of its own can also become graphite, with no barrier, in a third such run, and in no other. In those three its own O, and its N except on a nitride, are crowded as its other fragments are. No other solid has a surface of its own, so the model can miss the growth of an oxide that ends a real window. The cycles ended sooner only where they repeated exactly, or were very slow to integrate. Any others are marked as still changing if their deposit varied by over 5% plus 0.005 atoms a nm² in the last 30, unless they swing. A swing's mean can depend on the time steps. Bare foreign adatoms that are under 1e-20 a site name no solid, unless the face also holds islands of them, or bare carbon chains.", "crowding": "A fragment's binding weakens as in DFT's layers of it, or of one with the same two or more atoms other than H, and steeply beyond the densest, which a small cell can make too sharp for a large ligand. Any other, and NH3, is raised by the layer's spreading pressure times its van der Waals footprint, and if it's volatile by at most its binding. Any attraction in DFT's layers is left out, unless single atoms gather into islands. A gas with a calculated vapour pressure counts as volatile above 1e-4 Pa, a sharp switch that can itself start or stop the growth. Only this cycle's own layers lend their curves, so another cycle on this face may crowd the same fragment differently. A molecule that may lie on top of the layer takes almost no room, so one that evaporates slowly can pile up past a layer. A metal complex's saddle is raised as its reactants are, and any other by the mean of its two sides. There are no hydrogen bonds between unlike species, so NH3 and H2O are hindered too much. In 5678 of our rev-vdW-DF2 calculations of a fragment or a saddle in a layer of another, made after this rule was chosen, the mean rise was 0.52 eV, and 0.80 eV by this rule, whose mean error was 0.50 eV (77% of the rises' mean size). 40% of those layers were of O, CO, Cl or F, and 75% on pure metals. A full layer can jam, since a step's products need their whole size in it, which can give a false lack of growth. Growth can be very sensitive to those sizes: making one residue 7% smaller cut one cycle's a hundredfold, and giving fragments that differ only in H their own sizes, in place of one, moved some onsets by over 200 K, in several functionals alike. The model also assumes that H crowds only H, that bare metal atoms crowd only each other, that a co-reactant's own O, N, halogen, Si, B, Al or Zn species crowd only each other (but for O beside a halide or oxide precursor), and that all the rest crowd each other. In DFT's layers those groups do crowd each other. The assumption stands in for a real layer's defects and for reactions on top of it, so the groups' amounts can add up to more than a real face holds. One further run has a single group. Where a layer was calculated in two cells, and its lone fragment binds more strongly in the wider one than in the narrower, that gain is left out, as is any smaller repulsion."}, "checks_against_measurements": ["This model missed our pass mark against published processes (70% of each outcome right, and temperatures within 50 K, better than guessing their median and 75% in order). So did an earlier version, whose cases guided its changes. It ran at its own doses, on flat faces, and is fitted to no case, but wasn't built blind to any. Growth counted, self-limited or not, at any temperature that the paper tried, unless one foreign solid stayed favoured. The figures are rev-vdW-DF2's. Its new cases are too few for a pass. Of 6 processes that grew the metal, it grew it in 3, but all of those are just old cases with one more dose. In 6 that grew an oxide or a nitride, it grew no metal, but nothing else either. For 7 precursors, its temperatures of decomposition were a mean 219 K from the published ones (42% of the absolute temperature; +162 K with its sign), or 120 K (23%; +40 K) if their carbon can become graphite, against 85 K for guessing their median. Many of the published ones are only upper bounds, and one is disputed. On the old cases, which are no test of the changes, it grew the metal in 19 of the 24 that did (RPBE in 4, and rev-vdW-DF2 in 2 if every adsorbate crowds every other), and wrongly in 3 of the 11 that didn't. It was off by 78 K (16%; +58 K) in 18 lowest reported temperatures of growth, against 47 K for guessing, and by 267 K (50%; +255 K) in 8 of decomposition, or 126 K (24%; +37 K) with graphite, against 86 K. Temperatures outside 50 to 650 °C count as those ends, and without graphite 9 of the 15 precursors didn't decompose below 650 °C. Most of the processes that grew the metal burn the ligands of Ru, Rh or Ir, and none confirms the model's growth from a chloride, or of a silicide or an aluminide.", "The model also missed our pass mark on published processes for Co, Cu, Ni, Pt, W and four nitrides, with no silicide or aluminide among them. They were listed beforehand, but the model was then changed after runs on closely related cycles, and a few weren't calculated. In rev-vdW-DF2 it grew the metal in 13 of 15 that did (7 if every adsorbate crowds every other, and 4 in RPBE), though two of those were only a Cu precursor's own decomposition. The count stayed at 13 until more of nitrogen's steps were added, which made it 14, but that came after these results had been seen, so the gain is no test. It grew the metal in just 2 of 12 more that had been set aside as poorer tests. It grew a conducting nitride in 2 of 10 that did, and only from 450 °C. Of 28 that gave an oxide, another nitride or nothing, it wrongly grew the conductor in 11 (4 with that crowding), and nothing in 14. With O₂ or O₃ as the only co-reactant, all 12 processes of Co, Cu, Ni and W really gave oxides, but it gave the metal in 7. It was off by a mean 122 K (23% of the absolute temperature; +89 K with its sign) in 11 lowest reported temperatures of growth, most of all on the nitrides, against 79 K for guessing their median. In 11 temperatures of decomposition, many only bounds and none on Cu or Ni, it was off by 264 K (51%; +264 K), or 135 K (26%; +84 K) with graphite, against 66 K. Those figures count as 650 °C the 2 that didn't grow below that, and the 7 that didn't decompose (1 with graphite).", "Against the tabulated enthalpies of 26 whole reactions of 12 precursors (halides, carbonyls and RuO₄), for each molecule of precursor, the mean absolute error was 1.57 eV (47% of the mean size) in rev-vdW-DF2, 1.59 (47%) in r²SCAN+rVV10, 1.94 (57%) in optB88-vdW and 1.76 (52%) in RPBE. Every one was too far uphill in every method, so the methods' spread doesn't show this error. VASP repeated three of them in all but RPBE, and was a further 0.05 to 0.36 eV uphill (2% to 13% of the error). In rev-vdW-DF2, 93 differences between them of over 0.3 eV (5.1 on average) were 15% off, and 95% had the right sign. So rev-vdW-DF2 missed our pass mark (0.5 eV and 15%). For 3 that burn two precursors' ligands, the mean absolute error was 5.53 eV (8.9% of the mean size) in rev-vdW-DF2, 4.46 (7.1%) in r²SCAN+rVV10, 5.67 (9.1%) in optB88-vdW and 4.88 (7.8%) in RPBE. So rev-vdW-DF2 missed our pass mark (the same).", "Against 15 barriers of small molecules on Ru, Rh, Ir and NiAl, derived from measurements (three are those of functionals that match molecular beams, one of them RPBE), the mean absolute error was 0.41 eV (46% of the mean size) in rev-vdW-DF2, 0.50 (55%) in r²SCAN+rVV10, 0.35 (39%) in optB88-vdW and 0.16 (18%) in RPBE. On average rev-vdW-DF2 put the 7 from the gas 0.56 eV (77%) too low, the 5 splittings on the surface 0.29 eV (31%) too low and the 3 recombinations 0.28 eV (22%) too high. In rev-vdW-DF2, 29 differences between them of over 0.2 eV (0.87 on average) were 58% off, and 86% had the right sign. So rev-vdW-DF2 missed our pass mark (0.2 eV and 25%, with differences under 50% off and 85% right in sign). RPBE met it. Trends between faces are barely tested. No measured case had a halogen, a precursor or a large ligand, or was on Mo or a silicide.", "Against 9 binding energies of H, O and small molecules on Ru, Rh and Ir, derived from measurements, the mean absolute error was 0.33 eV (29% of the mean size) in rev-vdW-DF2, 0.49 (43%) in r²SCAN+rVV10, 0.33 (29%) in optB88-vdW and 0.29 (25%) in RPBE. In rev-vdW-DF2, all of them were too strong. RPBE's error is mostly that of NH₃ and two alkanes, which it binds too weakly or not at all. In rev-vdW-DF2, 7 differences between them of over 0.2 eV (0.61 on average) were 25% off, and 100% had the right sign. So rev-vdW-DF2 missed our pass mark (0.2 eV and 25%, with differences under 50% off and 85% right in sign). Trends between faces are barely tested. No measured case had a halogen, a precursor or a large ligand, or was on Mo or a compound."], "this_network": {"fragments": 96, "steps": {"with a saddle": 183, "with no saddle on their lowest proposed path": 2, "with an estimated top": 1}, "layers": 17}, "how_steps_are_given": "Each functional's list is the reaction energy and the barrier (electronic, in eV), and log10 of the rate constant per second at 200, 300 and 400 °C. All are for the bare face, and count from reactants that lie apart, so crowding changes them. A rate is the constant times each reactant's coverage, and a landing's is for one site at its dose's pressure. The bonds and the prefactor are rev-vdW-DF2's, and the prefactor goes with the electronic barrier at 300 °C. The lists of fastest steps rank only scissions, chosen transfers and desorption, and not additions or most other reverse steps, which may be faster.", "cycle": {"simulation": "rev-vdW-DF2's at 125 °C", "outcome": "self-limited growth", "its last cycle's balance for each Cu atom, to two figures, without traces but with side reactions, which an endless supply of gas can make huge": "0.5 [Cu(Me-amd)]2(g) + 0.25 H2(g) + 0.95 O2(g) → Cu(s) + 0.28 HMe-amd(g) + 0.71 CH3NC(CH3)NCO(g) + 1.2 H2O(g)", "route": "One closed route along that cycle's net flows, for one unit of Cu. Others run beside it, so its net reaction needn't be the balance. On balance this route takes up no H2.", "net": {"reaction": "1/2 [Cu(Me-amd)]2(g) + 1/4 O2(g) → Cu(s) + 2/3 HMe-amd(g) + 1/3 CH3NC(CH3)NCO(g) + 1/6 H2O(g)", "electronic energy, and free energy at 200, 300 and 400 °C with each gas at 1 bar, in eV": {"rev-vdW-DF2": [-1.24, -1.66, -1.74, -1.83], "r²SCAN+rVV10": [-1.35, -1.77, -1.86, -1.94], "optB88-vdW": [-1.18, -1.6, -1.69, -1.77], "RPBE": [-1.25, -1.67, -1.75, -1.84]}, "agreement": "The functionals agree on the sign at 300 °C, where they differ by up to 0.17 eV, or 10% of its mean size.", "by_other_methods": {"about": "Enthalpy at 298 K, partly from measurement. The gases and the solid's free atoms are in each method, in Gaussians, with rev-vdW-DF2's vibrations. The atoms condense by their elements' measured enthalpies of sublimation (CRC Handbook, 2000), and a compound forms from its elements in rev-vdW-DF2. It has no spin–orbit coupling, whose lowering of a heavy atom would put deposition further downhill. No rate or simulation uses it. Against the tabulated enthalpies of 12 reductions of gaseous halides and oxides by H₂, the mean absolute error was 0.46 eV (20% of the mean size) in ωB97M-V, 0.55 (23%) in ωB97M(2) and 0.35 (15%) in CCSD(T). So ωB97M-V missed our pass mark (0.5 eV and 15%). On the 26 reactions by which the slabs' methods were checked, the mean absolute error was 0.72 eV (21% of the mean size) in ωB97M-V, 0.85 (25%) in ωB97M(2) and 0.32 (9.4%) in CCSD(T). On the 3 that burn ligands, the mean absolute error was 1.68 eV (2.7% of the mean size) in ωB97M-V, 1.68 (2.7%) in ωB97M(2) and 0.32 (2.1%) in CCSD(T) (on the 1 that gave a value). No scored case had Rh or Ir.", "enthalpy_at_25_°C_eV": {"CCSD(T)": -0.83, "ωB97M-V": -1.26, "ωB97M(2)": -0.9}}}, "doses": [{"dose": "[Cu(Me-amd)]2", "sum": "1/2 [Cu(Me-amd)]2(g) + 1/2 O* → Cu(s) + 2/3 HMe-amd(g) + 1/3 CH3NC(CH3)NCO(g) + 1/6 H2O(g)", "steps": [{"step": "[Cu(Me-amd)]2(g) → 2 Cu(Me-amd)*", "times": "1/2", "rev-vdW-DF2": [-1.47, 0.0, 3.7, 3.6, 3.6], "r²SCAN+rVV10": [-2.26, 0.0, 3.7, 3.6, 3.6], "optB88-vdW": [-1.63, 0.0, 3.7, 3.6, 3.6], "RPBE": [0.97, 0.97, -12.7, -10.7, -9.3]}, {"step": "Cu(Me-amd)* → Cu* + Me-amd*", "rev-vdW-DF2": [0.08, 0.15, 11.3, 11.5, 11.7], "r²SCAN+rVV10": [0.14, 0.2, 10.7, 11.0, 11.3], "optB88-vdW": [0.07, 0.13, 11.4, 11.6, 11.8], "RPBE": [-0.04, 0.13, 11.5, 11.7, 11.9], "bonds_at_the_saddle": "Cu–N 2.87 Å", "log10_prefactor": 12.8}, {"step": "Cu* → Cu(s)", "reaction_energy_eV": {"rev-vdW-DF2": -0.81, "r²SCAN+rVV10": -0.97, "optB88-vdW": -0.76, "RPBE": -0.7}}, {"step": "Me-amd* + O* → CH3NC(CH3)NCH2* + OH*", "times": "1/3", "rev-vdW-DF2": [0.05, 0.86, 4.6, 5.9, 6.9], "r²SCAN+rVV10": [-0.04, 0.98, 3.3, 4.9, 6.0], "optB88-vdW": [0.12, 0.91, 4.1, 5.5, 6.5], "RPBE": [0.27, 0.97, 3.5, 5.0, 6.1], "bonds_at_the_saddle": "C–H 1.45 Å, H–O 1.16 Å", "log10_prefactor": 13.5}, {"step": "2 OH* → H2O* + O*", "times": "1/6", "rev-vdW-DF2": [0.55, 0.55, 8.4, 9.3, 9.9], "r²SCAN+rVV10": [0.78, 0.78, 5.9, 7.5, 8.5], "optB88-vdW": [0.56, 0.56, 8.3, 9.3, 9.8], "RPBE": [0.26, 0.34, 10.2, 10.7, 11.0], "bonds_at_the_saddle": "O–H 1.38 Å, H–O 1.11 Å", "log10_prefactor": 14.2}, {"step": "CH3NC(CH3)NCH2* + O* → CH3NC(CH3)NCH2O*", "times": "1/3", "rev-vdW-DF2": [-0.73, 0.26, 9.6, 10.1, 10.5], "r²SCAN+rVV10": [-0.62, 0.42, 7.8, 8.7, 9.3], "optB88-vdW": [-0.75, 0.19, 10.2, 10.6, 10.9], "RPBE": [-0.84, 0.2, 10.1, 10.6, 10.9], "bonds_at_the_saddle": "C–O 2.30 Å", "log10_prefactor": 12.3}, {"step": "CH3NC(CH3)NCH2O* → CH3NC(CH3)NCHO* + H*", "times": "1/3", "rev-vdW-DF2": [-0.34, 0.81, 5.9, 7.2, 8.1], "r²SCAN+rVV10": [-0.35, 0.88, 5.2, 6.6, 7.6], "optB88-vdW": [-0.32, 0.84, 5.6, 7.0, 7.9], "RPBE": [-0.48, 0.8, 6.1, 7.3, 8.2], "bonds_at_the_saddle": "C–H 1.58 Å", "log10_prefactor": 14.4}, {"step": "CH3NC(CH3)NCHO* → CH3NC(CH3)NCO* + H*", "times": "1/3", "rev-vdW-DF2": [0.73, 1.25, 2.1, 4.2, 5.6], "r²SCAN+rVV10": [0.66, 1.25, 2.2, 4.2, 5.7], "optB88-vdW": [0.81, 1.35, 1.1, 3.3, 4.9], "RPBE": [0.8, 1.33, 1.3, 3.5, 5.1], "bonds_at_the_saddle": "C–H 1.70 Å", "log10_prefactor": 15.2}, {"step": "CH3NC(CH3)NCO* → CH3NC(CH3)NCO(g)", "times": "1/3", "rev-vdW-DF2": [1.22, 1.22, 5.9, 8.0, 9.5], "r²SCAN+rVV10": [1.67, 1.67, 1.1, 4.1, 6.2], "optB88-vdW": [1.26, 1.26, 5.4, 7.7, 9.2], "RPBE": [-0.22, 0.0, 13.0, 13.1, 13.1], "log10_prefactor": 18.7}, {"step": "Me-amd* + H* → HMe-amd*", "times": "2/3", "rev-vdW-DF2": [-0.02, 0.79, 5.1, 6.5, 7.5], "r²SCAN+rVV10": [0.19, 0.92, 3.7, 5.3, 6.5], "optB88-vdW": [-0.05, 0.83, 4.6, 6.1, 7.2], "RPBE": [-0.26, 0.82, 4.7, 6.2, 7.3], "bonds_at_the_saddle": "N–H 1.51 Å", "log10_prefactor": 13.4}, {"step": "HMe-amd* → HMe-amd(g)", "times": "2/3", "rev-vdW-DF2": [1.0, 1.0, 7.5, 9.1, 10.3], "r²SCAN+rVV10": [1.24, 1.24, 4.8, 7.0, 8.4], "optB88-vdW": [1.09, 1.09, 6.5, 8.3, 9.6], "RPBE": [-0.1, 0.0, 13.0, 13.1, 13.1], "log10_prefactor": 17.9}, {"step": "H2O* → H2O(g)", "times": "1/6", "rev-vdW-DF2": [0.31, 0.31, 11.7, 12.1, 12.3], "r²SCAN+rVV10": [0.44, 0.44, 10.2, 10.8, 11.3], "optB88-vdW": [0.32, 0.32, 11.5, 11.9, 12.2], "RPBE": [-0.04, 0.0, 13.0, 13.1, 13.1], "log10_prefactor": 14.8}]}, {"dose": "O2", "sum": "1/4 O2(g) → 1/2 O*", "steps": [{"step": "O2(g) → O2*", "times": "1/4", "rev-vdW-DF2": [-0.99, 0.0, 5.2, 5.1, 5.1], "r²SCAN+rVV10": [-1.16, 0.0, 5.2, 5.1, 5.1], "optB88-vdW": [-1.06, 0.0, 5.2, 5.1, 5.1], "RPBE": [-0.18, 0.0, 3.2, 3.0, 2.9]}, {"step": "O2* → 2 O*", "times": "1/4", "rev-vdW-DF2": [-2.51, 0.09, 12.3, 12.4, 12.5], "r²SCAN+rVV10": [-2.81, 0.12, 12.0, 12.2, 12.4], "optB88-vdW": [-2.51, 0.08, 12.4, 12.6, 12.6], "RPBE": [-2.35, 0.13, 11.9, 12.1, 12.3], "bonds_at_the_saddle": "O–O 1.74 Å", "log10_prefactor": 13.3}]}]}, "competing_reactions": {"fastest_steps_of_each_reactant_and_ligand": {"Cu(Me-amd)*": [{"step": "Cu(Me-amd)* → Cu* + Me-amd*", "values": "as above"}, {"step": "Cu(Me-amd)* + H* → Cu* + HMe-amd*", "note": "Its top is the highest of several saddles.", "rev-vdW-DF2": [0.05, 0.77, 6.0, 7.3, 8.3], "r²SCAN+rVV10": [0.33, 0.94, 4.1, 5.8, 7.0], "optB88-vdW": [0.02, 0.79, 5.6, 7.1, 8.1], "RPBE": [-0.3, 0.68, 6.8, 8.1, 8.9], "bonds_at_the_saddle": "Cu–N 1.99 Å, N–H 1.57 Å", "log10_prefactor": 14.1}, {"step": "Cu(Me-amd)* + O* → Cu(CH3NC(CH3)NCH2)* + OH*", "rev-vdW-DF2": [0.03, 0.8, 5.9, 7.1, 8.0], "r²SCAN+rVV10": [-0.05, 0.95, 4.2, 5.7, 6.8], "optB88-vdW": [0.13, 0.82, 5.6, 6.9, 7.8], "RPBE": [-0.08, 0.76, 6.3, 7.5, 8.3], "bonds_at_the_saddle": "C–H 1.46 Å, H–O 1.15 Å", "log10_prefactor": 14.1}, {"step": "Cu(Me-amd)* → Cu(Me-amd)(g)", "rev-vdW-DF2": [3.0, 3.0, -11.6, -6.2, -2.5], "r²SCAN+rVV10": [3.62, 3.62, -18.2, -11.6, -7.1], "optB88-vdW": [3.09, 3.09, -12.6, -7.0, -3.2], "RPBE": [1.47, 1.47, 4.7, 7.2, 9.0], "log10_prefactor": 20.2}], "O2*": [{"step": "O2* → 2 O*", "values": "as above"}, {"step": "O2* → O2(g)", "rev-vdW-DF2": [0.99, 0.99, 6.3, 8.0, 9.2], "r²SCAN+rVV10": [1.16, 1.16, 4.5, 6.6, 8.0], "optB88-vdW": [1.06, 1.06, 5.6, 7.4, 8.7], "RPBE": [0.18, 0.18, 13.0, 13.1, 13.1], "log10_prefactor": 16.8}], "H2*": [{"step": "H2* → H2(g)", "rev-vdW-DF2": [0.04, 0.04, 11.2, 11.1, 11.0], "r²SCAN+rVV10": [0.05, 0.05, 11.1, 11.1, 11.0], "optB88-vdW": [0.05, 0.05, 11.1, 11.0, 11.0], "RPBE": [-0.02, 0.0, 11.9, 11.6, 11.5], "log10_prefactor": 11.4}, {"step": "H2* → 2 H*", "rev-vdW-DF2": [-0.37, 0.55, 4.8, 5.6, 6.2], "r²SCAN+rVV10": [-0.67, 0.33, 7.1, 7.5, 7.7], "optB88-vdW": [-0.27, 0.67, 3.5, 4.6, 5.3], "RPBE": [-0.19, 0.75, 2.7, 3.9, 4.7], "bonds_at_the_saddle": "H–H 1.00 Å", "log10_prefactor": 10.4}], "Me-amd*": [{"step": "Me-amd* + O* → CH3NC(CH3)NCH2* + OH*", "values": "as above"}, {"step": "Me-amd* → CH3NC(CH3)NCH2* + H*", "rev-vdW-DF2": [0.62, 1.21, 1.4, 3.4, 4.8], "r²SCAN+rVV10": [0.46, 1.18, 1.7, 3.6, 5.0], "optB88-vdW": [0.7, 1.29, 0.6, 2.7, 4.2], "RPBE": [0.85, 1.39, -0.5, 1.8, 3.4], "bonds_at_the_saddle": "C–H 1.85 Å", "log10_prefactor": 14.0}]}, "the_precursor_alone": {"about": "One dose and purge of the precursor on the clean face at 400 °C, in rev-vdW-DF2's simulation.", "gases_given_off_less_taken_up_per_nm2": {"CH3NC(CH3)NCH2(g)": 120000, "[Cu(Me-amd)]2(g)": -120000, "HMe-amd(g)": 120000, "H2(g)": 2400, "CH3CHNCH3(g)": 78, "HCN(g)": 76, "CH3NCCH2(g)": 0.046}, "left_on_each_nm2": {"CN*": 2.0}, "one_of_its_routes": "[Cu(Me-amd)]2(g) → 2 Cu(s) + HMe-amd(g) + CH3NC(CH3)NCH2(g)", "steps": [{"step": "[Cu(Me-amd)]2(g) → 2 Cu(Me-amd)*", "values": "as above"}, {"step": "Cu(Me-amd)* → Cu* + Me-amd*", "times": "2", "values": "as above"}, {"step": "Me-amd* → CH3NC(CH3)NCH2* + H*", "values": "as above"}, {"step": "Me-amd* + H* → HMe-amd*", "values": "as above"}, {"step": "HMe-amd* → HMe-amd(g)", "values": "as above"}, {"step": "CH3NC(CH3)NCH2* → CH3NC(CH3)NCH2(g)", "rev-vdW-DF2": [1.54, 1.54, 2.7, 5.4, 7.3], "r²SCAN+rVV10": [2.03, 2.03, -2.5, 1.1, 3.6], "optB88-vdW": [1.55, 1.55, 2.6, 5.3, 7.2], "RPBE": [0.09, 0.09, 13.0, 13.1, 13.1], "log10_prefactor": 19.0}, {"step": "Cu* → Cu(s)", "times": "2", "values": "as above"}]}, "by_thermodynamics": {"about": "Each reactant's most favourable overall reaction by itself or with the film, whatever its rate, among the calculated solids and this network's gases, by rev-vdW-DF2's free energy at 300 °C.", "[Cu(Me-amd)]2": {"reaction": "[Cu(Me-amd)]2(g) → 2 Cu(s) + 7/2 C(s) + 2 N2(g) + 9/2 CH4(g)", "electronic energy, and free energy at 200, 300 and 400 °C with each gas at 1 bar, in eV": {"rev-vdW-DF2": [-3.66, -7.67, -8.4, -9.12], "r²SCAN+rVV10": [-4.01, -8.01, -8.75, -9.47], "optB88-vdW": [-3.77, -7.77, -8.5, -9.22], "RPBE": [-4.33, -8.33, -9.06, -9.79]}, "agreement": "The functionals agree on the sign at 300 °C, where they differ by up to 0.66 eV, or 8% of its mean size."}, "O2": {"reaction": "4 Cu(s) + O2(g) → 2 Cu2O(s)", "electronic energy, and free energy at 200, 300 and 400 °C with each gas at 1 bar, in eV": {"rev-vdW-DF2": [-2.82, -2.08, -1.93, -1.79], "r²SCAN+rVV10": [-2.95, -2.21, -2.06, -1.92], "optB88-vdW": [-3.21, -2.47, -2.33, -2.18], "RPBE": [-1.99, -1.24, -1.1, -0.95]}, "agreement": "The functionals agree on the sign at 300 °C, where they differ by up to 1.23 eV, or 66% of its mean size."}, "H2": "none"}, "decomposition_in_the_gas": {"method": "Single points in Gaussian bases in our DFT code, on PBE0-D3(BJ) structures, for the single steps that a search with the learned potential OrbMol-v2 found likeliest. Saddles have transition-state theory's rates, and bonds that break without one a ceiling, from rejoining at every collision. The rates are for 10 Pa of the vapour in 100 Pa of N2, and are forward ones alone, so less is lost where the products rejoin. Surfaces, chains and routes of several steps aren't counted, and can be far faster. Against 5 measured rates of silanes' and aluminium alkyls' eliminations at high pressure, the rates were off by a mean factor of 18.1 in ωB97M-V, 19.8 in PBE0-D3(BJ) and 86.0 in r²SCAN-D4. As free-energy barriers, in ωB97M-V, 8 differences between them of over 0.2 eV (0.68 on average) were 29% off, and 100% had the right sign. So ωB97M-V missed our pass mark (tenfold, with differences under 50% off and 85% right in sign). No transition metal's rate was checked, nor the slowing at low pressure. These rates aren't in the simulation.", "[Cu(Me-amd)]2": {"fastest_at_400_°C": "Cu(Me-amd) → CuH + CH3NC(CH3)NCH2", "doubts": ["These are the rates of the route through single Cu(Me-amd) alone, and neither the vapour's rate nor a ceiling on it: at 300 °C it's mostly oligomers, which may decompose far faster by themselves."], "log10 of the calculated channels' forward rate per second at 200, 300 and 400 °C": {"ωB97M-V": [-14.0, -7.5, -3.3], "PBE0-D3(BJ)": [-16.1, -9.0, -4.3], "r²SCAN-D4": [-18.1, -10.8, -6.0], "ωB97M(2)": [-18.1, -10.6, -5.7], "CCSD(T)": [-17.8, -10.3, -5.5]}, "notes_on_the_results": {"doubts": ["The splitting of Cu2(Me-amd)2 isn't counted as decomposition. In ωB97M-V, under 0.1% of the formula units in 10 Pa are single Cu(Me-amd) at 100 °C, and under 0.1% at 400 °C. The total lacks their reactions with each other, and the oligomers' own channels."]}}, "O2": {"fastest_at_400_°C": "O2 → 2 O", "log10 of a ceiling on the calculated channels' forward rate per second at 200, 300 and 400 °C": {"ωB97M-V": [-48.3, -38.7, -32.0], "PBE0-D3(BJ)": [-49.1, -39.4, -32.5], "r²SCAN-D4": [-51.4, -41.2, -34.1], "ωB97M(2)": [-47.9, -38.4, -31.7], "CCSD(T)": [-45.8, -36.6, -30.2]}}, "H2": {"fastest_at_400_°C": "H2 → 2 H", "log10 of a ceiling on the calculated channels' forward rate per second at 200, 300 and 400 °C": {"ωB97M-V": [-39.8, -31.6, -25.8], "PBE0-D3(BJ)": [-38.0, -30.1, -24.5], "r²SCAN-D4": [-39.4, -31.3, -25.6], "ωB97M(2)": [-39.8, -31.6, -25.8], "CCSD(T)": [-40.2, -31.9, -26.1]}}}}, "simulated_growth": {"about": "Simulated every 25 °C. Growth is the metal's atoms a nm² in the last cycle, and counts from 0.15. It's unlimited, as in chemical vapour deposition, if it's over 30 or if a dose of the precursor by itself still deposits over a quarter as much after 200 to 1,900 s of it, on the shared steps, which lack any traps or routes that this cycle's add. That deposit may then still be changing, by tenfold or more. What one reactant deposits otherwise is named at about that share, and etching is a net loss of the metal. Such rates assume an endless supply of gas. Self-limited growth needn't be saturated, since the cycle may clear the residues that stop a reactant by itself. A window is where growth is self-limited, the metal's share of the deposit is within 9 at.% of the film's, the precursor doesn't go on depositing with its residues, and no foreign solid is named. One is named only if it's favoured at the end of every dose (in unlimited growth, of the precursor's), among the elements and the incomplete set of compounds, nearly all binary, that were calculated. The face also has to hold over one atom a nm² of each of its foreign elements, even if only in whole ligands, so a solid may be favoured within a window too. Of several, the one that gains most for each of its atoms is named, though another may be more stable. All four functionals put every checked deposition from a halide, a carbonyl or RuO4 too far uphill, by about half of its enthalpy's mean size, so a lack of growth, or etching, may be false even where they agree.", "doubt": "As the precursor lands, a ligand already lets go of much of its hold on the metal, so its binding includes that, and its first barriers aren't those of the whole molecule. Whether a search finds such a form is partly chance, and can make similar precursors' binding differ by over 2 eV. The precursor's carbon has no sink in the model's main runs, so any that stays shuts the face, and limits the growth by assumption. A lack of deposition by the precursor alone, or a window's upper end, is therefore no sign that it's stable. In the other limit, if its carbon can also become graphite with no barrier, which may be too easy, the precursor alone first goes on depositing at 125 °C in rev-vdW-DF2. Only bare C atoms and chains become graphite, so any other fragments can jam the face, and delay that by over 100 K. Near or below the simulated amounts of N* and O*, DFT's layers rebuild the face or react, so their saturation is unsure, and a real face may go on reacting. Whether rev-vdW-DF2 has a window rests on which adsorbates are assumed to crowd each other.", "rev-vdW-DF2": {"outcomes": {"50 to 75 °C": "no growth of Cu, with solid CuO favoured", "100 °C": "self-limited growth, with solid Cu2O favoured", "150 °C": "unlimited growth, with solid C favoured", "175 °C": "unlimited growth, with solid Cu3N (which is unstable to its elements at 300 °C, and so stands for an impure film) favoured", "200 to 375 °C": "unlimited growth", "400 to 525 °C": "unlimited growth, with solid C favoured", "550 to 650 °C": "unlimited growth"}, "°C": [100, 150, 200, 250, 300, 350, 400], "Cu in a cycle": [1.1, 10, 190, 3300, 27000, 120000, 240000], "Cu from the precursor alone, with no sink for its carbon": [0.11, 6.2, 170, 2400, 23000, 120000, 240000], "Cu from the precursor alone, if its residues can form solids, and its carbon graphite, with no barrier": [0.11, 6.2, 170, 2400, 23000, 120000, 240000], "C left in broken ligands by its first dose": [0.28, 2.1, 1.2, 0.32, 0.34, 1.1, 2.0], "at_75_°C_where_the_cycles_give_no_growth": {"left_on_each_nm2": {"O*": 8.3, "N*": 2.9, "CuO(Me-amd)*": 1.2}, "most_limiting_step": "H2* → 2 H*, in the dose and purge of H2. Its barrier on the bare face is 0.55 eV. Made ten times faster both ways, it raises the growth a few cycles later from 9.5e-06 to 0.0011, the most of 21 tried that pile up no residue. Over the last 20 of 200 more cycles the mean growth is 0.0011 with that haste, and 9.6e-06 without."}}, "r²SCAN+rVV10": {"outcomes": {"50 to 75 °C": "no growth of Cu, with solid C favoured", "100 °C": "no growth of Cu, with solid CuO favoured", "125 to 150 °C": "unlimited growth, with solid Cu3N (which is unstable to its elements at 300 °C, and so stands for an impure film) favoured", "175 to 200 °C": "unlimited growth, with solid C favoured", "225 to 375 °C": "unlimited growth", "400 to 650 °C": "unlimited growth, with solid C favoured"}, "°C": [100, 150, 200, 250, 300, 350, 400], "Cu in a cycle": [0.12, 3.7, 130, 5900, 40000, 170000, 240000], "Cu from the precursor alone, with no sink for its carbon": [1.7, 37, 81, 1800, 33000, 170000, 240000], "Cu from the precursor alone, if its residues can form solids, and its carbon graphite, with no barrier": [1.7, 37, 81, 1800, 33000, 170000, 240000], "still_changing_in_the_last_cycle": "125 to 150 °C", "earlier_cycles_that_did_grow_where_the_last_doesn't,_if_ten_or_more": {"100 °C": 13}, "C left in broken ligands by its first dose": [0.32, 1.7, 4.7, 1.5, 1.5, 2.0, 4.1], "at_100_°C_where_the_cycles_give_no_growth": {"left_on_each_nm2": {"N*": 5.3, "O*": 5.2, "H*": 0.22}, "most_limiting_step": "None was confirmed. Making CH3NC(CH3)NCHO* → CH3NC(CH3)NCO* + H* ten times faster both ways raises the growth a few cycles later from 0.12 to 0.24, the most of 17 tried that pile up no residue, but that gain fades. Over the last 20 of 200 more cycles the mean growth is 0.12 with that haste, and 0.088 without. No other step was followed so long."}}, "optB88-vdW": {"outcomes": {"50 to 150 °C": "no growth of Cu, with solid CuO favoured", "175 °C": "unlimited growth, with solid Cu3N (which is unstable to its elements at 300 °C, and so stands for an impure film) favoured", "200 to 400 °C": "unlimited growth", "425 to 500 °C": "unlimited growth, with solid C favoured", "525 to 650 °C": "unlimited growth"}, "°C": [100, 150, 200, 250, 300, 350, 400], "Cu in a cycle": [0, 0.017, 36, 530, 5900, 37000, 170000], "Cu from the precursor alone, with no sink for its carbon": [0.13, 1.8, 30, 490, 5600, 36000, 160000], "Cu from the precursor alone, if its residues can form solids, and its carbon graphite, with no barrier": [0.13, 1.8, 30, 490, 5600, 36000, 160000], "C left in broken ligands by its first dose": [0, 0.39, 0.29, 0.1, 0.036, 0.19, 0.43], "at_150_°C_where_the_cycles_give_no_growth": {"left_on_each_nm2": {"O*": 8.4, "N*": 5.4, "CuO(Me-amd)*": 0.38}, "most_limiting_step": "H2* → 2 H*, in the dose and purge of H2. Its barrier on the bare face is 0.67 eV. Made ten times faster both ways, it raises the growth a few cycles later from 0.017 to 0.63, the most of 17 tried that pile up no residue. Over the last 20 of 200 more cycles the mean growth is 0.12 with that haste, and 0.02 without."}}, "RPBE": {"outcomes": {"50 to 200 °C": "no growth of Cu, with solid Cu2O favoured", "225 to 400 °C": "no growth of Cu", "425 to 650 °C": "unlimited growth"}, "°C": [100, 150, 200, 250, 300, 350, 400], "Cu in a cycle": [0, 0, 0, 0, 0, 0.013, 0.12], "Cu from the precursor alone, with no sink for its carbon": [0, 0, 0, 0, 0, 0.012, 0.12], "Cu from the precursor alone, if its residues can form solids, and its carbon graphite, with no barrier": [0, 0, 0, 0, 0, 0.012, 0.12], "C left in broken ligands by its first dose": [0, 0, 0, 0, 0, 0, 0], "at_400_°C_where_the_cycles_give_no_growth": {"left_on_each_nm2": {}, "most_limiting_step": "Cu(Me-amd)(g) → Cu(Me-amd)*, in the dose and purge of [Cu(Me-amd)]2. Its barrier on the bare face is 0.00 eV. Made ten times faster both ways, it raises the growth a few cycles later from 0.12 to 0.35, the most of 11 tried that pile up no residue. Over the last 20 of 200 more cycles the mean growth is 0.35 with that haste, and 0.12 without."}}, "rev-vdW-DF2, if every adsorbate crowds every other": {"50 to 350 °C": "no growth of Cu, with solid CuO favoured", "375 °C": "unlimited growth", "400 to 525 °C": "unlimited growth, with solid C favoured", "550 to 650 °C": "unlimited growth"}}, "one_simulated_cycle": {"about": "Cycle 100 of rev-vdW-DF2's simulation at 125 °C, on each nm². Only the largest amounts are given.", "doses": [{"dose": "[Cu(Me-amd)]2", "gases_given_off_less_taken_up": {"CH3NC(CH3)NCO(g)": 3.3, "H2(g)": 2.4, "[Cu(Me-amd)]2(g)": -2.3, "H2O(g)": 1.9, "HMe-amd(g)": 1.3, "CH3NC(CH3)NCH2(g)": 0.047}, "left_after_its_purge": {"N*": 4.7}}, {"dose": "O2", "gases_given_off_less_taken_up": {"O2(g)": -4.4, "H2O(g)": 0.0071}, "left_after_its_purge": {"O*": 8.9, "N*": 4.7}}, {"dose": "H2", "gases_given_off_less_taken_up": {"H2(g)": -3.6, "H2O(g)": 3.6}, "left_after_its_purge": {"O*": 5.3, "N*": 4.7}}]}, "simulated_window_up_to_400_°C": {"rev-vdW-DF2": "125 °C", "r²SCAN+rVV10": "none", "optB88-vdW": "none", "RPBE": "none", "agreement": "The functionals disagree on whether there is one.", "rev-vdW-DF2, if every adsorbate crowds every other": "none", "what the precursor's own deposition leaves of each window if its carbon can also become graphite with no barrier": {"rev-vdW-DF2": "125 °C"}, "solids_within_a_cycle": "At 125 °C rev-vdW-DF2 favours solid Cu3N (which is unstable to its elements at 300 °C, and so stands for an impure film) after [Cu(Me-amd)]2, by 0.04 eV an atom; and CuO after O2, by 0.32 eV an atom; and Cu2O after H2, by 0.03 eV an atom. The model keeps such atoms on top, for another dose to remove, so a real film may be less pure, or that solid.", "self-limited growth, without the window's other conditions": {"rev-vdW-DF2": "100 to 125 °C", "r²SCAN+rVV10": "none", "optB88-vdW": "none", "RPBE": "none"}}}